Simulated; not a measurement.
{"material": "amorphous SiO₂/largely crystalline HfO₂ with an oxide layer of 50% Sr and 50% V", "family": "dipole layers between amorphous silica and largely crystalline hafnia", "design": {"dopant": "V", "codopant": "Sr", "share": 50}, "added_cations_1e14_per_cm2": {"Sr": 3.63, "V": 3.63}, "method": "Learned potentials made this structure. NEP89 quenched the two films, and PET-MAD relaxed them, and then, with every mass set to 25 u, melted the middle of the stack at 5000 K, held it at 3200 K for 4.5 ps, cooled it to 1400 K in 9 ps and then to 100 K, and relaxed it. r²SCAN at 500 eV (PAW, Γ point, dipole correction) then relaxed it for up to 12 steps, towards 0.12 eV/Å. Atoms tagged 0 stayed where the potentials put them, and those tagged 2 moved as one body. The undoped stacks' and crystalline oxides' values were calculated beforehand in the DFT code, with the same PAW files. A threshold shift is the vacuum step of a blank, which is the same stack with a layer of HfO₂, less this stack's.", "check_against_measurements": "This method missed its check: for six elements, differences between mean shifts were 0.32 V off, where 0.25 was allowed and predicting no change gives 0.44. That supports a large change's direction, and not its size. The other quantities are unchecked. Measured with Sr alone, in other stacks: the most negative of five caps of unknown dose (Kirsch et al., Applied Physics Letters, 2008), whose shifts were 0.25 to 0.6 V in size (Sivasubramani et al., VLSI Symposium 2007). No measured shift was compared for V.", "limits": "There is no silicon channel, gate metal or fixed charge, and the layer was put at the interface by hand. The potentials have no explicit long-range electrostatics. PET-MAD's energies favour large dipoles more than r²SCAN's do, so it probably exaggerates differences between layers. The slab's free faces can set its gap. The melt's height is fixed by an assumed volume for each oxide, which the added thickness mostly repeats.", "note": "This is one small glass. Its step scatters from glass to glass by 0.6 to 1.2 V, depending on the layer, so only the mean of many is a prediction. A state's shares are as the DFT code divides it among the atoms, and another division would give other shares.", "zero_of_the_shifts": "The blank only adds HfO₂ to HfO₂, which should shift nothing, yet its vacuum step lies 0.26 ± 0.05 V from that of the stack with no layer, for an unknown cause. So the zero of these shifts is unsure by about that much, and those from the blank were mostly more negative than the measured ones.", "threshold_shift_of_all_cells_V": {"mean": -0.648, "standard_error": 0.08, "cells": 126, "mean_from_the_stack_with_no_layer": -0.387}, "r2SCAN": {"vacuum_step_hafnia_less_silica_eV": -0.625, "slab_gap_eV": 2.53, "highest_filled_state_shares": {"O": 0.95, "Si": 0.0, "Hf": 0.04, "V": 0.01, "Sr": 0.0}, "lowest_empty_state_shares": {"O": 0.3, "Si": 0.02, "Hf": 0.01, "V": 0.67, "Sr": 0.0}, "threshold_shift_V": -0.546, "largest_force_left_eV_per_angstrom": 0.095, "dopants": {"Sr": {"effective_coordination_number": 5.5, "oxygen_bond_angstrom": 2.554, "share_of_its_oxygens_on_Si": 0.2, "share_of_its_oxygens_on_Hf": 0.5}, "V": {"effective_coordination_number": 3.78, "oxygen_bond_angstrom": 1.705, "share_of_its_oxygens_on_Si": 0.12, "share_of_its_oxygens_on_Hf": 0.5}}, "Si_O_Si_bridges": 46, "oxygens_on_one_Si": 4, "O_O_bonds": 0}, "structure_from_the_learned_potentials": {"cell_angstrom": [10.5, 10.5, 29.0], "elements": "O O O O O Si Si O O O O O O O Si O O Si O O O Si Si Si Si O O Si O O O Si O Si O O O O O O O Si O O O Si O Si O O Si Si O O Si O Si O O Si Si O O O Si O Si O O Si O Si Hf Hf Hf Hf Hf O O O O Hf O O Hf O Hf Hf Hf O O O O Hf O Hf O O O O O O O O O O O O O O O Hf Hf O Hf O Hf O O O Hf O Hf O O O O Hf O Hf O Hf Hf Hf O O O O O O O O O Hf O O O V O O Sr O O O O V O V O Sr Sr O O Sr V O", "tags": "1110111100111110000111101000101100000110110110000100000100101100011000012121212121222121221112221112222122112112122122121111221111112122122122111111111111111111111111", "positions_angstrom": [[2.89, 8.752, 12.405], [2.103, 7.612, 10.193], [1.984, 4.683, 9.856], [6.349, 4.383, 5.497], [6.977, 8.897, 9.13], [2.225, 7.383, 11.806], [3.251, 4.866, 10.835], [7.298, 8.205, 11.678], [3.03, 7.819, 5.85], [0.044, 4.913, 8.228], [10.47, 0.388, 9.538], [8.018, 2.908, 12.017], [8.638, 10.336, 11.281], [4.454, 5.115, 9.805], [2.436, 10.173, 11.711], [4.617, 9.996, 6.018], [5.6, 1.878, 5.504], [1.66, 4.864, 8.284], [2.139, 3.711, 7.252], [6.443, 4.089, 13.871], [6.422, 4.954, 11.446], [6.609, 3.569, 12.397], [2.451, 8.832, 9.149], [7.954, 4.515, 5.762], [6.071, 4.996, 9.826], [3.749, 8.804, 8.199], [10.024, 2.492, 7.183], [2.183, 3.877, 5.631], [6.448, 3.42, 9.468], [4.959, 3.397, 7.577], [0.83, 10.234, 11.944], [9.365, 3.29, 11.242], [3.728, 3.622, 5.201], [8.817, 10.15, 5.898], [9.662, 0.844, 5.166], [1.021, 2.878, 5.036], [1.15, 9.013, 8.196], [5.571, 2.313, 12.151], [6.576, 6.268, 8.965], [2.187, 6.271, 7.689], [3.238, 6.099, 11.924], [4.118, 2.15, 11.481], [5.723, 0.973, 7.976], [9.421, 8.504, 9.689], [2.719, 10.094, 10.12], [6.803, 7.678, 8.049], [1.872, 5.429, 5.222], [10.202, 9.527, 8.68], [5.679, 7.827, 6.88], [3.304, 0.946, 12.197], [5.149, 3.364, 5.949], [10.038, 2.383, 5.555], [9.385, 9.998, 7.399], [8.171, 4.303, 7.377], [5.798, 0.552, 6.394], [4.295, 1.978, 9.873], [9.48, 3.697, 8.125], [8.848, 3.365, 5.016], [10.328, 2.038, 11.582], [4.233, 8.568, 6.684], [8.002, 8.92, 10.465], [9.158, 3.276, 9.639], [7.244, 10.468, 6.014], [8.555, 5.945, 5.245], [9.135, 7.288, 5.964], [3.341, 3.547, 11.755], [5.39, 2.381, 8.745], [8.223, 7.359, 7.323], [0.26, 7.228, 6.142], [1.817, 6.752, 6.178], [8.934, 8.699, 5.163], [10.154, 0.503, 11.116], [0.969, 1.393, 23.548], [4.944, 4.841, 19.857], [3.563, 3.143, 22.463], [0.061, 8.116, 19.924], [8.812, 6.643, 22.44], [3.701, 3.142, 20.251], [2.447, 4.892, 22.168], [6.474, 5.205, 18.634], [7.692, 4.894, 22.156], [2.342, 3.047, 18.533], [4.934, 3.147, 23.937], [7.376, 10.137, 23.973], [6.228, 1.391, 23.56], [9.391, 10.076, 20.252], [3.564, 6.645, 22.461], [7.549, 3.206, 18.696], [8.81, 10.143, 22.439], [2.12, 3.141, 23.984], [8.954, 6.287, 16.553], [1.087, 6.444, 19.885], [4.332, 9.116, 17.694], [6.229, 4.893, 23.557], [10.178, 3.143, 23.915], [0.973, 4.89, 23.55], [9.55, 10.274, 16.964], [6.232, 3.177, 20.284], [4.736, 0.383, 15.537], [4.973, 1.399, 21.978], [4.974, 8.393, 21.976], [7.377, 6.643, 23.971], [2.119, 6.643, 23.977], [3.773, 10.154, 20.233], [7.693, 8.392, 22.152], [10.221, 1.396, 21.958], [10.364, 2.301, 15.89], [9.024, 3.162, 20.369], [10.221, 8.397, 21.96], [7.911, 3.464, 16.63], [1.616, 10.282, 16.151], [6.23, 8.39, 23.555], [8.037, 6.541, 18.341], [7.377, 3.144, 23.973], [0.972, 8.394, 23.548], [4.32, 6.762, 20.258], [3.562, 10.146, 22.46], [4.933, 10.146, 23.932], [6.949, 10.081, 16.748], [2.118, 10.144, 23.981], [2.538, 10.301, 17.924], [8.989, 6.581, 20.28], [5.098, 1.493, 19.734], [6.734, 8.072, 18.73], [10.18, 6.644, 23.914], [4.933, 6.645, 23.936], [1.085, 3.136, 20.182], [5.051, 8.62, 19.738], [3.513, 4.881, 18.382], [9.683, 4.285, 16.476], [9.004, 4.732, 18.486], [10.498, 4.809, 19.853], [8.81, 3.144, 22.44], [10.193, 1.514, 19.875], [2.445, 1.395, 22.165], [10.221, 4.891, 21.962], [1.431, 8.907, 18.73], [2.448, 8.397, 22.167], [4.971, 4.898, 21.977], [1.135, 1.236, 18.506], [10.177, 10.149, 23.914], [7.692, 1.392, 22.162], [9.283, 8.232, 18.356], [8.022, 9.93, 18.494], [5.81, 8.475, 14.955], [10.389, 5.007, 14.549], [6.012, 2.11, 18.04], [10.069, 5.876, 13.155], [8.585, 1.421, 18.655], [2.896, 3.474, 16.374], [5.8, 6.383, 13.693], [4.722, 5.394, 15.774], [2.126, 6.275, 16.184], [9.867, 4.729, 11.794], [6.369, 10.337, 19.75], [5.412, 9.564, 16.222], [9.925, 10.465, 14.404], [0.001, 0.602, 15.84], [8.772, 6.809, 13.519], [0.363, 7.918, 16.419], [7.899, 9.378, 13.685], [0.743, 4.195, 17.874], [3.627, 1.471, 18.25], [5.536, 2.847, 15.799], [3.276, 5.135, 16.588], [0.887, 6.997, 12.625]]}, "structure_after_r2SCAN": {"cell_angstrom": [10.5, 10.5, 29.0], "elements": "O O O O O Si Si O O O O O O O Si O O Si O O O Si Si Si Si O O Si O O O Si O Si O O O O O O O Si O O O Si O Si O O Si Si O O Si O Si O O Si Si O O O Si O Si O O Si O Si Hf Hf Hf Hf Hf O O O O Hf O O Hf O Hf Hf Hf O O O O Hf O Hf O O O O O O O O O O O O O O O Hf Hf O Hf O Hf O O O Hf O Hf O O O O Hf O Hf O Hf Hf Hf O O O O O O O O O Hf O O O V O O Sr O O O O V O V O Sr Sr O O Sr V O", "tags": "1110111100111110000111101000101100000110110110000100000100101100011000012121212121222121221112221112222122112112122122121111221111112122122122111111111111111111111111", "positions_angstrom": [[2.973, 8.77, 12.365], [2.171, 7.629, 10.148], [1.994, 4.68, 9.844], [6.349, 4.383, 5.497], [6.99, 8.882, 9.149], [2.287, 7.42, 11.754], [3.246, 4.853, 10.843], [7.348, 8.269, 11.723], [3.03, 7.819, 5.85], [0.044, 4.913, 8.228], [10.488, 0.396, 9.511], [8.068, 2.893, 11.988], [8.701, 10.359, 11.268], [4.477, 5.071, 9.837], [2.502, 10.192, 11.689], [4.617, 9.996, 6.018], [5.6, 1.878, 5.504], [1.66, 4.864, 8.284], [2.139, 3.711, 7.252], [6.608, 4.25, 13.79], [6.548, 4.989, 11.362], [6.694, 3.637, 12.357], [2.459, 8.868, 9.138], [7.954, 4.515, 5.762], [6.092, 4.982, 9.786], [3.749, 8.804, 8.199], [10.024, 2.492, 7.183], [2.183, 3.877, 5.631], [6.479, 3.409, 9.431], [4.959, 3.397, 7.577], [0.893, 10.228, 11.893], [9.408, 3.284, 11.207], [3.728, 3.622, 5.201], [8.817, 10.15, 5.898], [9.662, 0.844, 5.166], [1.021, 2.878, 5.036], [1.15, 9.013, 8.196], [5.596, 2.43, 12.162], [6.551, 6.265, 8.92], [2.187, 6.271, 7.689], [3.221, 6.098, 11.906], [4.151, 2.185, 11.507], [5.723, 0.973, 7.976], [9.433, 8.503, 9.691], [2.748, 10.134, 10.091], [6.803, 7.678, 8.049], [1.872, 5.429, 5.222], [10.202, 9.527, 8.68], [5.679, 7.827, 6.88], [3.381, 0.941, 12.197], [5.149, 3.364, 5.949], [10.038, 2.383, 5.555], [9.385, 9.998, 7.399], [8.171, 4.303, 7.377], [5.798, 0.552, 6.394], [4.328, 1.996, 9.897], [9.48, 3.697, 8.125], [8.848, 3.365, 5.016], [10.408, 2.063, 11.539], [4.233, 8.568, 6.684], [8.034, 8.947, 10.479], [9.16, 3.23, 9.613], [7.244, 10.468, 6.014], [8.555, 5.945, 5.245], [9.135, 7.288, 5.964], [3.301, 3.536, 11.759], [5.397, 2.382, 8.748], [8.223, 7.359, 7.323], [0.26, 7.228, 6.142], [1.817, 6.752, 6.178], [8.934, 8.699, 5.163], [10.217, 0.524, 11.096], [1.412, 1.861, 23.326], [5.335, 5.305, 19.627], [4.006, 3.611, 22.241], [0.451, 8.597, 19.694], [9.254, 7.111, 22.218], [4.108, 3.593, 20.026], [2.89, 5.36, 21.946], [6.874, 5.657, 18.423], [8.135, 5.362, 21.933], [2.744, 3.483, 18.344], [5.377, 3.615, 23.715], [7.819, 10.605, 23.751], [6.671, 1.859, 23.337], [9.811, 10.533, 20.022], [4.007, 7.113, 22.238], [7.953, 3.646, 18.516], [9.252, 10.611, 22.217], [2.563, 3.608, 23.762], [9.401, 6.728, 16.335], [1.477, 6.924, 19.596], [4.701, 9.499, 17.518], [6.672, 5.361, 23.335], [10.621, 3.61, 23.693], [1.416, 5.358, 23.328], [9.929, 10.711, 16.746], [6.612, 3.636, 20.052], [5.046, 0.652, 15.354], [5.416, 1.867, 21.756], [5.417, 8.861, 21.754], [7.82, 7.111, 23.749], [2.562, 7.111, 23.755], [4.193, 10.626, 20.002], [8.136, 8.86, 21.93], [10.663, 1.864, 21.736], [10.727, 2.704, 15.72], [9.436, 3.621, 20.15], [10.664, 8.865, 21.738], [8.271, 3.913, 16.455], [1.99, 10.718, 15.913], [6.673, 8.858, 23.333], [8.445, 6.996, 18.12], [7.82, 3.612, 23.751], [1.415, 8.862, 23.326], [4.72, 7.213, 20.043], [4.005, 10.614, 22.238], [5.376, 10.614, 23.71], [7.355, 10.389, 16.467], [2.561, 10.611, 23.759], [2.948, 10.768, 17.677], [9.404, 7.053, 20.054], [5.5, 1.917, 19.533], [7.118, 8.505, 18.502], [10.622, 7.112, 23.692], [5.376, 7.112, 23.714], [1.494, 3.599, 19.979], [5.468, 9.064, 19.536], [3.925, 5.302, 18.122], [10.048, 4.683, 16.306], [9.4, 5.187, 18.288], [10.911, 5.28, 19.634], [9.253, 3.612, 22.218], [10.616, 1.974, 19.662], [2.888, 1.863, 21.943], [10.664, 5.359, 21.74], [1.823, 9.381, 18.479], [2.891, 8.864, 21.945], [5.414, 5.366, 21.755], [1.579, 1.671, 18.319], [10.62, 10.617, 23.692], [8.135, 1.86, 21.94], [9.665, 8.698, 18.134], [8.41, 10.404, 18.266], [6.103, 8.711, 14.83], [10.655, 5.168, 14.323], [6.524, 2.388, 17.88], [10.137, 5.962, 12.973], [9.04, 1.876, 18.436], [3.239, 3.846, 16.142], [6.172, 6.615, 13.486], [5.056, 5.749, 15.55], [2.455, 6.63, 15.841], [9.898, 4.752, 11.681], [6.789, 10.757, 19.57], [5.772, 9.86, 16.047], [10.19, 10.894, 14.191], [0.358, 1.018, 15.598], [8.811, 6.816, 13.402], [0.841, 8.34, 16.283], [8.247, 9.505, 13.743], [1.15, 4.635, 17.672], [4.069, 1.939, 17.985], [5.78, 3.112, 15.746], [3.608, 5.512, 16.331], [0.866, 7.159, 12.463]]}, "run_times": ["melt and quench of 2 cells with the learned potential PET-MAD, 64 runs (166 atoms): 2,007 to 5,670 s each on 4 vCPUs (AMD EPYC, Intel Xeon).", "r²SCAN relaxation, 128 runs (166 atoms): 115 to 1,144 s each on 16 vCPUs (AMD EPYC, Intel Xeon).", "HSE06 single point, 4 runs (166 atoms): 723 to 1,045 s each on 16 vCPUs (AMD EPYC, Intel Xeon)."]}